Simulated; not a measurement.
{"formula": "BaCuO2", "space_group": "Cmcm", "property": "orbital make-up of the electronic states", "method": {"name": "r²SCAN, with Löwdin's projections of the states", "program": "our DFT code", "known_error": "In our tests on 61 crystals, our DFT code and VASP agreed within 0.05 eV on a centre and 1 point on a share nine times in ten, but another choice of orbitals often changes a share by 10 to 60% of itself, and typically moves a centre by 0.1 eV, or by 0.3 for an early metal's d and 0.7 for a metal's p."}, "notes": ["Our DFT code projects the states on free atoms' orbitals, made orthogonal by Löwdin's method, and our own script averages over energy, so counts and shares are approximate.", "A shell's centre is the mean energy of the middle 80% of its filled states, over all its element's atoms, and its marks are the means around their 10% and 90% points. Its count includes its share of the bonds, so a formally empty shell has one too.", "What a shell has below the lowest energy that is counted, as in the 2s bands of N, O and F, is left out, so its count can be short.", "Energies are from the valence-band top, and states are counted down to −12 eV, or −17 for Ba 5p. A shell may have gaps between its marks, so its centre is a mean and needn't be a level. Weight in a distant band can pull a mark far out, and the centre too.", "The shares of the highest filled and the lowest empty state are means over any states that are degenerate with them. Those within 0.3 eV can differ, since a flatter band nearby can outweigh that state.", "The rest of the states lies in shells that aren't named, such as most elements' outer s, or in no orbital, as between the atoms. Most metals' empty p shells aren't projected on, so their neighbours' counts and shares take in part of that weight.", "The empty d shell of Ba is projected on for the shares, and not for the counts.", "The d shell of Ba is wide enough to take in part of the neighbours' states, so its weight in the filled states can be too high.", "These states are calculated without spin–orbit coupling, which would split Ba 5p.", "The remaining notes are on the crystal's structure and ground state.", "r²SCAN can choose the wrong magnetic order, or give one to a crystal that really has none."], "caution": "The crystal's structure or ground state is in some doubt; see the notes after the results.", "values": {"filled_shells": {"Ba 5p": {"electrons_per_atom": 5.9, "centre_eV": -11.85, "lower_mark_eV": -12.2, "upper_mark_eV": -11.0}, "Cu 3d": {"electrons_per_atom": 9.3, "centre_eV": -3.07, "lower_mark_eV": -5.0, "upper_mark_eV": -1.2}, "O 2p": {"electrons_per_atom": 5.2, "centre_eV": -2.84, "lower_mark_eV": -5.1, "upper_mark_eV": -0.9}}, "shares_within_0.3_eV_of_the_valence_band_top_percent": {"O 2p": 60, "Cu 3d": 32, "Ba 5d": 3, "the rest": 5}, "shares_within_0.3_eV_of_the_conduction_band_bottom_percent": {"Cu 3d": 49, "O 2p": 43, "Ba 5d": 3, "the rest": 4}, "shares_of_the_highest_filled_state_percent": {"O 2p": 57, "Cu 3d": 33, "Ba 5d": 4, "the rest": 6}, "shares_of_the_lowest_empty_state_percent": {"Cu 3d": 49, "O 2p": 40, "Ba 5d": 7, "the rest": 4}}, "structure": {"cell": {"a": 5.884, "b": 9.268, "c": 4.752}, "sites": [["Ba", "4c", 0, 0.3487, 0.25], ["Cu", "4a", 0, 0, 0], ["O", "8g", 0.2247, 0.0891, 0.25]], "relaxed_in": "r²SCAN", "starting_structure": "a calculated one from the Alexandria database"}, "ground_state": {"method": "r²SCAN", "program": "our DFT code", "energy_above_hull_meV_per_atom": 21, "magnetic_order": "antiferromagnetic"}, "notes_on_the_results": {"notes": ["The highest energy at which Ba 5p holds most of the states is −11.23 eV, and the next band begins 5.10 eV above that.", "The remaining notes are on the crystal's structure and ground state.", "The crystal lies 21 meV per atom above another structure of this formula, one from the Materials Project in space group Cmcm too but with its atoms arranged differently.", "Without a U, the gap in r²SCAN of a compound with moments on an open d shell can be several times too narrow."]}, "run_times": {"this_property": ["Our DFT code, r²SCAN single point with density of states, 2 runs (16 atoms, 90 k-points, 720-point k-mesh for the density of states, spin-polarised): 78 to 80 s each on 16 vCPUs (AMD EPYC).", "Of these, the runs added for the analysis of the shells (methods run: r²SCAN) used 21 vCPU-minutes.", "Of these, the runs added for the analysis of the band edges (methods run: r²SCAN) used 21 vCPU-minutes.", "A calculation may also rest on runs that weren't added for it."]}}